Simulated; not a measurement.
{"formula": "Mn2Co2RhIrAl2", "space_group": "P-4m2", "property": "magnetic ground state among collinear orders", "method": {"name": "r²SCAN", "program": "dft", "known_error": "On metals of V to Ni other than oxides and halides in our tests, it told rightly whether a magnet has a net moment or is an antiferromagnet in 82 of 96, made strong magnets' net moments 14% too large on average, and gave moments to 13 of 22 that have no magnetic order. Its competing phases and elements may have used any of our builds. Put on one zero, their energies agreed within 0.13 meV per atom in nine of ten, but about one magnetic run in fifty ended in another state."}, "notes": ["The moments are spins alone, and a site's is that within a sphere whose radius is about 0.4 of its atom's shortest bond.", "A label such as Co1 counts that element's sites, in the structure's order.", "The values with spin–orbit coupling rest on a further run, with no atom moved and the spins started along c. All the others leave it out.", "The polarisation is averaged over about 0.1 eV.", "Moments that are too large can reverse the polarisation's sign, as they do in iron.", "r²SCAN puts the magnetic metals Cr, Fe and Co too low in energy beside many of their compounds, so one that has been made can seem unstable, most of all where that element is among its competing phases.", "In our tests r²SCAN made most magnetic metals' net moments too large, a few by over half. A weak moment can be several times too large, and even a large one may not be real."], "caution": "Some of these results are doubtful; see the notes after them.", "values": {"magnetic_order": "ferromagnetic", "kind_of_order_is_decided_in_this_method": true, "net_moment_μB_per_formula_unit": 8.44, "magnetisation_T": 0.97, "site_moments_μB": {"Mn": 3.24, "Co1": 1.12, "Co2": 1.19, "Rh": 0.23, "Ir": 0.09, "Al": -0.08}, "spin_polarisation_at_fermi_level_percent": 47, "with_spin_orbit": {"sizes_of_spin_moments_μB": {"Mn": 3.24, "Co": 1.17, "Rh": 0.24}, "net_spin_moment_μB_per_formula_unit": 8.48}, "without_it_on_the_same_k_points": {"sizes_of_spin_moments_μB": {"Mn": 3.24, "Co": 1.16, "Rh": 0.23}, "net_spin_moment_μB_per_formula_unit": 8.45}, "list_of_orders": [{"order": "parallel spins", "energy_meV_per_magnetic_atom": 0}, {"order": "spins opposed in half of the Co2–Mn pairs at 2.54 Å, none of the Co1–Mn pairs at 2.54 Å and half of the Co1–Co2 pairs at 4.15 Å", "energy_meV_per_magnetic_atom": 44}, {"order": "spins opposed in none of the Co2–Mn pairs at 2.54 Å, half of the Co1–Mn pairs at 2.54 Å and half of the Co1–Co2 pairs at 4.15 Å", "energy_meV_per_magnetic_atom": 49}]}, "structure": {"cell": {"a": 4.152, "c": 5.868}, "sites": [["Mn", "2g", 0, 0.5, 0.2502], ["Co", "1a", 0, 0, 0], ["Co", "1c", 0.5, 0.5, 0.5], ["Rh", "1b", 0.5, 0.5, 0], ["Ir", "1d", 0, 0, 0.5], ["Al", "2g", 0, 0.5, 0.7524]], "relaxed_in": "r²SCAN", "starting_structure": "a calculated one from the Open Quantum Materials Database"}, "ground_state": {"method": "r²SCAN", "program": "dft", "energy_above_hull_meV_per_atom": 74}, "notes_on_the_results": {"notes": ["By their coarse meshes of k-points, the list's energies can be several meV off.", "This is the lowest state found from 11 collinear starts. The list's distances and energies, per Mn or Co atom, are from rougher runs with fewer k-points, on the structure relaxed from parallel spins. With the two compared states relaxed and with the full k-points, the best other state of short period (spins opposed in half of the Co2–Mn pairs at 2.54 Å, half of Co1–Mn at 2.54 Å and all of Co1–Co2 at 4.15 Å) lies 84 meV per Mn or Co atom higher. An order that turns over less often, as with two layers up and two down, or unevenly, as with one spin in four, lies closer to parallel spins, at +36 meV per Mn or Co atom with the full k-points, but isn't counted as the best other state. At least one more order whose period is longer than the shortest in its direction lies closer too, and isn't counted either. The list leaves out further states, from +96 up."]}}